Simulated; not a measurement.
{"formula": "SrLa5", "space_group": "P4/mmm", "property": "magnetic moments under pressure", "method": {"name": "r²SCAN, from cells of slightly less and more volume with the shape and atoms relaxed, at 0 K", "program": "dft", "known_error": "In our tests of r²SCAN on three strongly magnetic metals, the net moment's fall with pressure was within 12% of the measured one in two of them, but three times too small in YFe₂, and in 29 crystals whose d ln m/d ln V was 1 or more, another meta-GGA found no magnetic order in half, and typically differed by a factor of two in the rest."}, "notes": ["The remaining notes are on the crystal's structure and ground state.", "r²SCAN can give a metal moments that are too large, or that the real one lacks, and can choose the wrong order."], "values": {"log_moment_slope_with_log_volume": 1.39, "hydrostatic_bulk_modulus_GPa": 19.9}, "structure": {"cell": {"a": 3.814, "c": 17.013}, "sites": [["Sr", "1a", 0, 0, 0], ["La", "1d", 0.5, 0.5, 0.5], ["La", "2g", 0, 0, 0.3446], ["La", "2h", 0.5, 0.5, 0.1939]], "relaxed_in": "r²SCAN", "starting_structure": "a calculated one from the Alexandria database"}, "ground_state": {"method": "r²SCAN", "program": "dft", "energy_above_hull_meV_per_atom": 15, "magnetic_order": "antiferromagnetic"}, "notes_on_the_results": {"notes": ["With 2% less and more volume (steps of 0.02 in ln V), and the shape and atoms relaxed, in the same magnetic order, the pressure changes by +0.40 and −0.39 GPa, which is a bulk modulus of 19.9 GPa. Each 1% of volume changes a by 0.38% and c by 0.25%.", "The integral of the spin density's size, which is 0.78 μB per atom, changes by −2.88% when squeezed and by +2.68% when stretched, so d ln m/d ln V is 1.39."]}, "run_times": {"this_property": ["r²SCAN relaxation in a fixed cell, 7 runs (6 atoms, 324 k-points, spin-polarised): from 53 s (1 step) to 1.8 min (3 steps) on 16 vCPUs (Intel Xeon), summing to 9.0 min."]}}